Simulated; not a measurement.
{"formula": "LiTaO3", "space_group": "R3c", "property": "a dopant's or impurity's charge states, levels and formation energy", "of": {"defect": "Ti on Li's site"}, "series": ["Guests on Li's site in LiTaO3 (R3c)", "Ti on Li's site in different crystals"], "results": {"r²SCAN": {"method": {"name": "r²SCAN supercell at one k-point, searched from several starting structures in PBEsol, corrected for its size, and set against HSE06's band edges, with the energies of the states that are stable or nearly so from a larger supercell of 190 atoms", "program": "VASP 6.6.1 for the supercells and the alignment of the band edges, and our DFT code for the host's permittivities, gap in HSE06 and competing phases, with our own scripts for the search, the relaxations and the size correction", "known_error": "As it's run here, against 45 measured levels of 3d metals on a site (19 in Si or Ge), this method was 0.21 eV off on average, or 17% of the gap (101% at worst), and mostly too high, where guessing mid-gap is 24% off. Any that it didn't find in the gap (8) count as at its edge. That missed our pass mark, since it often mistook the change from one guest to another. As it's run here, 30 levels of 3d metals were 0.19 eV from measured ones on average, or 22% of their mean depth, and mostly too high. Any that it didn't find in the gap (1) count as at its edge. The tests of the method as it's run here weren't blind: the calculation, and our rules for which values count, were refined after results on those cases had been seen, though nothing was fitted to them. With earlier builds and no larger supercell, a blind test passed our mark on 28 levels of Ti to Cu, nearly all in tetrahedral semiconductors, whose depths were 0.18 eV from measured ones on average (21% of the mean depth), though both in gaps of over 3.5 eV were 0.8 eV too high. Formation energies were checked only for 8 interstitial 3d metals in Si, and were 0.43 eV (16%) from measured ones on average, and mostly too low.", "formation_energies": "They are VASP's, all lowered by 0.17 eV, which is our DFT code's difference from it on single points at a charge of +3, each with its own elements. That is because VASP's PAW files here are lighter. At a charge of −1 the shifted energy still lies about 0.15 eV below our DFT code's."}, "values": {"host_band_gap_in_HSE06_eV": 5.44, "stable_charges": [3, 2, 1, 0, -1], "transition_levels": [{"charges": "+3/+2", "above_valence_band_eV": 3.89, "below_conduction_band_eV": 1.55}, {"charges": "+2/+1", "above_valence_band_eV": 4.57, "below_conduction_band_eV": 0.87}, {"charges": "+1/0", "above_valence_band_eV": 4.87, "below_conduction_band_eV": 0.57}, {"charges": "0/-1", "above_valence_band_eV": 5.08, "below_conduction_band_eV": 0.36}], "formation_energy_with_fermi_level_at_valence_band_top_eV": {"+3": -12.01, "+2": -8.12, "+1": -3.55, "0": 1.32, "-1": 6.4}, "formation_energy_with_fermi_level_in_mid_gap_eV": -3.85, "growth_for_these_energies": {"favours_the_defect": "most", "chemical_potentials_from_elements_at_0_K_eV": {"Ti": -1.37, "Li": -1.51}, "in_equilibrium_with": ["solid TiTa₃O₆ (structure by analogy)", "solid Ti₂O₃ from the Materials Project"]}, "unpaired_electrons": {"+3": 0, "+2": 1, "+1": null, "0": 1, "-1": 0}, "capture_of_a_carrier": {"charge_before": 2, "captures": "hole", "zero_phonon_line_eV": 3.89, "relaxation_energy_eV": 1.02, "mean_phonon_energy_meV": 75, "huang_rhys_factor": 13.7, "classical_barrier_to_nonradiative_capture_eV": 2.02, "emission_peak_if_radiative_eV": 2.87, "emission_width_at_300_K_eV": 0.69}}, "bader_charges": {"method": "Bader's partition of r²SCAN's density in our DFT code, on VASP's structures and spins, in units of e. They are usually much smaller than formal charges.", "by_the_cell's_charge": {"+3": {"guest": 2.35, "atom_that_it_replaces": 0.91, "nearest_neighbours": [{"element": "O", "count": 6, "mean_charge": -1.29, "in_the_perfect_crystal": -1.32}]}, "+2": {"guest": 2.07, "atom_that_it_replaces": 0.91, "nearest_neighbours": [{"element": "O", "count": 6, "mean_charge": -1.32, "in_the_perfect_crystal": -1.32}]}, "+1": {"guest": 1.84, "atom_that_it_replaces": 0.91, "nearest_neighbours": [{"element": "O", "count": 6, "mean_charge": -1.34, "in_the_perfect_crystal": -1.32}]}, "0": {"guest": 1.76, "atom_that_it_replaces": 0.91, "nearest_neighbours": [{"element": "O", "count": 6, "mean_charge": -1.34, "in_the_perfect_crystal": -1.32}]}, "−1": {"guest": 1.66, "atom_that_it_replaces": 0.91, "nearest_neighbours": [{"element": "O", "count": 6, "mean_charge": -1.34, "in_the_perfect_crystal": -1.32}]}}}, "second_code": {"method": "Our DFT code repeated the stable states in r²SCAN as single points on VASP's structures and spins, with its own PAW files and its own energies of the elements. It then searched each for a lower electronic state, with the spin free and the atoms held. The structures, the band edges, any change in a larger supercell and any hydrogen-like estimate are taken from the first calculation, so those aren't checked.", "levels_above_valence_band": {"(+3/+2)": {"VASP_eV": 3.89, "dft_eV": 3.91, "difference_as_percent_of_the_gap": 0.3}, "(+2/+1)": {"VASP_eV": 4.57, "dft_eV": 4.61, "difference_as_percent_of_the_gap": 0.7}, "(+1/0)": {"VASP_eV": 4.87, "dft_eV": 4.91, "difference_as_percent_of_the_gap": 0.8}, "(0/−1)": {"VASP_eV": 5.08, "dft_eV": 5.12, "difference_as_percent_of_the_gap": 0.8}}, "formation_energy_from_the_elements_in_mid_gap": {"VASP_eV": -3.54, "dft_eV": -3.71, "difference_as_percent": -4.9}, "search_by_charge": {"+3": "It found no state more than 0.05 eV lower.", "+2": "It found no state more than 0.05 eV lower.", "+1": "It found no state more than 0.05 eV lower.", "0": "It found no state more than 0.05 eV lower.", "−1": "It found no state more than 0.05 eV lower."}}, "g0w0": {"method": "Our DFT code ran G₀W₀ from r²SCAN, without spin–orbit coupling, on the host's own cell, with a k-mesh of 3×3×3, and on the defect's closed shells, with the supercell's 80 sites and one k-point. A closed shell's quasiparticle gives the level with the atoms held, and our own code corrects that for the cell's size, taking its charge as a point. VASP's energy of the relaxation that follows is added where an electron leaves, and subtracted where one arrives. A level that takes several electrons at once is the mean of its steps. These levels weren't converged in the cell's size or checked against measurements, and a d or f level can depend strongly on the functional from which G₀W₀ starts.", "host's_gap_eV": 5.8, "levels": {"(+3/+2)": {"r²SCAN's_level_as_percent_of_HSE06's_gap": 72, "G₀W₀'s_level_above_its_valence_band_eV": 3.97, "as_percent_of_its_gap": 68, "steps": [{"from_charge": 3, "to_charge": 2, "G₀W₀'s_level_with_the_atoms_held_eV": 4.81, "r²SCAN's_relaxation_energy_eV": 0.81, "change_in_a_larger_supercell_eV": -0.02}]}, "(0/−1)": {"r²SCAN's_level_as_percent_of_HSE06's_gap": 93, "doubt": "Our DFT code warned of this quasiparticle, or it mixes several of r²SCAN's orbitals.", "G₀W₀'s_level_above_its_valence_band_eV": 5.35, "as_percent_of_its_gap": 92, "steps": [{"from_charge": -1, "to_charge": 0, "G₀W₀'s_level_with_the_atoms_held_eV": 4.79, "r²SCAN's_relaxation_energy_eV": 0.57, "change_in_a_larger_supercell_eV": -0.01}]}}}}, "HSE06": {"method": {"name": "HSE06 supercell at one k-point, with the atoms relaxed from where r²SCAN left them after a search in PBEsol, and corrected for its size, with r²SCAN's changes of energy in a larger supercell of 190 atoms", "program": "Our DFT code, after the semilocal runs in VASP 6.6.1, with our own scripts for the search, the relaxations and the size correction", "known_error": "As it's run here, against 45 measured levels of 3d metals on a site (19 in Si or Ge), this method was 0.18 eV off on average, or 16% of the gap (101% at worst), where guessing mid-gap is 24% off. Any that it didn't find in the gap (7) count as at its edge. That missed our pass mark, since it often mistook the change from one guest to another. As it's run here, 30 levels of 3d metals were 0.18 eV from measured ones on average, or 21% of their mean depth. Any that it didn't find in the gap (5) count as at its edge. The tests of the method as it's run here weren't blind: the calculation, and our rules for which values count, were refined after results on those cases had been seen, though nothing was fitted to them."}, "values": {"host_band_gap_eV": 5.43, "stable_charges": [3, 2, 1, 0, -1], "transition_levels": [{"charges": "+3/+2", "above_valence_band_eV": 3.71, "below_conduction_band_eV": 1.72}, {"charges": "+2/+1", "above_valence_band_eV": 4.74, "below_conduction_band_eV": 0.69}, {"charges": "+1/0", "above_valence_band_eV": 5.12, "below_conduction_band_eV": 0.31}, {"charges": "0/-1", "above_valence_band_eV": 5.28, "below_conduction_band_eV": 0.15}], "capture_of_a_carrier": {"charge_before": 2, "captures": "hole", "zero_phonon_line_eV": 3.71, "relaxation_energy_eV": 1.17, "mean_phonon_energy_meV": 75, "huang_rhys_factor": 15.7, "classical_barrier_to_nonradiative_capture_eV": 1.37, "emission_peak_if_radiative_eV": 2.53, "emission_width_at_300_K_eV": 0.74}}}, "DD-RSH-CAM": {"method": {"name": "DD-RSH-CAM supercell at one k-point, with the atoms relaxed from where r²SCAN left them after a search in PBEsol, and corrected for its size, with r²SCAN's changes of energy in a larger supercell of 190 atoms", "program": "Our DFT code, after the semilocal runs in VASP 6.6.1, with our own scripts for the search, the relaxations and the size correction", "known_error": "As it's run here, against 42 measured levels of 3d metals on a site (19 in Si or Ge), this method was 0.23 eV off on average, or 19% of the gap (89% at worst), where guessing mid-gap is 24% off. Any that it didn't find in the gap (7) count as at its edge. That missed our pass mark, since it often mistook the change from one guest to another. It gave no value for 3 more. As it's run here, 27 levels of 3d metals were 0.44 eV from measured ones on average, or 51% of their mean depth. We count that as a miss. Any that it didn't find in the gap (7) count as at its edge. It gave no value for 3 more, which may be the harder ones. The tests of the method as it's run here weren't blind: the calculation, and our rules for which values count, were refined after results on those cases had been seen, though nothing was fitted to them."}, "values": {"host_band_gap_eV": 6.54, "stable_charges": [3, 2, 1, 0, -1], "transition_levels": [{"charges": "+3/+2", "above_valence_band_eV": 4.23, "below_conduction_band_eV": 2.31}, {"charges": "+2/+1", "above_valence_band_eV": 5.65, "below_conduction_band_eV": 0.89}, {"charges": "+1/0", "above_valence_band_eV": 5.97, "below_conduction_band_eV": 0.57}, {"charges": "0/-1", "above_valence_band_eV": 6.09, "below_conduction_band_eV": 0.45}], "capture_of_a_carrier": {"charge_before": 2, "captures": "hole", "zero_phonon_line_eV": 4.23, "relaxation_energy_eV": 1.35, "mean_phonon_energy_meV": 77, "huang_rhys_factor": 17.7, "classical_barrier_to_nonradiative_capture_eV": 1.53, "emission_peak_if_radiative_eV": 2.88, "emission_width_at_300_K_eV": 0.8}}}}, "agreement": "The functionals r²SCAN, HSE06 and DD-RSH-CAM agree that this defect can turn positive (a donor level) or negative (an acceptor level), and that it is stable at a charge of +3, +2, +1, 0 and −1. A level counts here however deep it is, and needn't dope the crystal. Of the levels that can be compared, (+3/+2) differs most: r²SCAN, HSE06 and DD-RSH-CAM put it 72%, 68% and 65% of the way up their gaps, and differ by 7% of the gap. These results aren't independent: the hybrids start from r²SCAN's structures and spins, or from each other's, and try no other charge, and r²SCAN takes HSE06's band edges.", "formation_energy_from_the_elements_in_mid_gap": {"about": "The guest comes from its element at 0 K, and any atom that it replaces returns to its own, so no compound limits their chemical potentials. The Fermi level is in the middle of HSE06's gap, and each method has its own lowest charge there. The elements have r²SCAN's structures and magnetic orders in each method, but for weak moments and moves worth under 0.05 eV, and any change that r²SCAN found in a larger supercell is added in each. Unless it's noted otherwise, the r²SCAN and rev-vdW-DF2 values are VASP's, shifted by our DFT code's difference from it on single points in r²SCAN. The HSE06 value comes from the same code and supercells as its levels, with no dispersion forces. The rev-vdW-DF2 value comes from single points in VASP on r²SCAN's structures and spins, at each charge within 0.5 eV of the lowest in r²SCAN. HSE06's and rev-vdW-DF2's formation energies haven't been checked against measurements. HSE06's value rests on elemental Ti, and a hybrid is poorly suited to a metal with partly filled d bands.", "r²SCAN": {"program": "VASP, shifted towards our DFT code", "charge": 3, "energy_eV": -3.71}, "HSE06": {"program": "our DFT code", "charge": 3, "energy_eV": -3.93, "by_charge_with_fermi_level_at_valence_band_top_eV": {"+3": -12.07, "+2": -8.36, "+1": -3.62, "0": 1.5, "−1": 6.78}}, "rev-vdW-DF2": {"program": "VASP, shifted towards our DFT code", "charge": 3, "energy_eV": -3.36}, "agreement": {"on_the_sign": "they agree", "spread_eV": 0.57, "spread_as_percent_of_the_mean_size": 16}}, "explaining_quantities": {"about": "These are for the first supercell, and the charges that came out stable, except those whose energy is only an estimate. Each functional relaxes from the last one's structure, and stops once it's predicted to gain under 8 meV more (16 in r²SCAN, after its first step), so distances may be a few hundredths of an Å off its own minimum, or still the last one's. One k-point can split bonds that should be equal, by as much as 6% for a soft centre in a narrow gap, and so a splitting of that size doesn't show a real distortion. A guest's move off its site may be false too. Orbitals are Kohn–Sham ones at the supercell's one k-point, which misses the band edges, and count from that functional's own valence-band top with no correction for the cell's charge, so they aren't transition levels. The nearest atoms needn't all be bonded.", "host_band_edges_on_r²SCAN's_structure_with_the_mean_potentials_aligned": {"r²SCAN": {"valence_band_top_eV": 0.0, "conduction_band_bottom_eV": 4.33}, "HSE06": {"valence_band_top_eV": -0.72, "conduction_band_bottom_eV": 4.71}}, "host_static_permittivity_in_r²SCAN_principal_values": [34.2, 39.5, 39.5], "r²SCAN": {"moments_and_shares": "within VASP's atomic spheres", "nearest_atoms_of_the_replaced_atom_Å": {"O": [2.03, 2.03, 2.03, 2.27, 2.28, 2.28]}, "by_charge": {"+3": {"nearest_atoms_Å": {"O": [1.91, 1.91, 1.92, 2.06, 2.07, 2.08]}, "guest_off_its_site_Å": 0.11, "largest_move_of_a_host_atom_Å": 0.17, "the_cell's_moment_μB": 0, "highest_filled_orbital": {"eV": -0.08, "percent_on_the_guest": 0}, "lowest_empty_orbital": {"eV": 3.58, "percent_on_the_guest": 76}}, "+2": {"nearest_atoms_Å": {"O": [2.01, 2.02, 2.02, 2.08, 2.08, 2.09]}, "guest_off_its_site_Å": 0.19, "largest_move_of_a_host_atom_Å": 0.12, "the_cell's_moment_μB": 1, "moment_on_the_guest_μB": 0.74, "highest_filled_orbital": {"eV": 3.26, "percent_on_the_guest": 74}, "lowest_empty_orbital": {"eV": 4.12, "percent_on_the_guest": 71}}, "+1": {"is_settled": false, "nearest_atoms_Å": {"O": [2.05, 2.06, 2.09, 2.11, 2.12, 2.14]}, "guest_off_its_site_Å": 0.22, "largest_move_of_a_host_atom_Å": 0.08, "the_cell's_moment_μB": 2, "moment_on_the_guest_μB": 1.2, "highest_filled_orbital": {"eV": 3.8, "percent_on_the_guest": 70}, "lowest_empty_orbital": {"eV": 4.35, "percent_on_the_guest": 7}}, "0": {"nearest_atoms_Å": {"O": [2.07, 2.09, 2.09, 2.1, 2.14, 2.15]}, "guest_off_its_site_Å": 0.34, "largest_move_of_a_host_atom_Å": 0.13, "the_cell's_moment_μB": 1, "moment_on_the_guest_μB": 0.69, "highest_filled_orbital": {"eV": 3.86, "percent_on_the_guest": 61}, "lowest_empty_orbital": {"eV": 4.37, "percent_on_the_guest": 3}}, "-1": {"nearest_atoms_Å": {"O": [2.07, 2.08, 2.13, 2.14, 2.16, 2.2]}, "guest_off_its_site_Å": 0.39, "largest_move_of_a_host_atom_Å": 0.18, "the_cell's_moment_μB": 0, "highest_filled_orbital": {"eV": 4.0, "percent_on_the_guest": 37}, "lowest_empty_orbital": {"eV": 4.38, "percent_on_the_guest": 1}}}}, "HSE06": {"moments_and_shares": "Hirshfeld's and Voronoi's, in our DFT code", "nearest_atoms_of_the_replaced_atom_Å": {"O": [2.04, 2.04, 2.05, 2.28, 2.28, 2.29]}, "by_charge": {"+3": {"nearest_atoms_Å": {"O": [1.89, 1.9, 1.9, 2.05, 2.06, 2.06]}, "guest_off_its_site_Å": 0.13, "largest_move_of_a_host_atom_Å": 0.21, "the_cell's_moment_μB": 0, "highest_filled_orbital": {"eV": -0.09, "percent_on_the_guest": 0}, "lowest_empty_orbital": {"eV": 4.95, "percent_on_the_guest": 59}}, "+2": {"nearest_atoms_Å": {"O": [2.02, 2.02, 2.03, 2.07, 2.08, 2.09]}, "guest_off_its_site_Å": 0.18, "largest_move_of_a_host_atom_Å": 0.11, "the_cell's_moment_μB": 1, "moment_on_the_guest_μB": 0.8, "highest_filled_orbital": {"eV": 3.0, "percent_on_the_guest": 72}, "lowest_empty_orbital": {"eV": 5.49, "percent_on_the_guest": 5}}, "+1": {"nearest_atoms_Å": {"O": [2.08, 2.1, 2.11, 2.14, 2.14, 2.15]}, "guest_off_its_site_Å": 0.24, "largest_move_of_a_host_atom_Å": 0.07, "the_cell's_moment_μB": 2, "moment_on_the_guest_μB": 1.34, "highest_filled_orbital": {"eV": 3.99, "percent_on_the_guest": 53}, "lowest_empty_orbital": {"eV": 5.52, "percent_on_the_guest": 3}}, "0": {"nearest_atoms_Å": {"O": [2.1, 2.11, 2.12, 2.12, 2.15, 2.19]}, "guest_off_its_site_Å": 0.37, "largest_move_of_a_host_atom_Å": 0.15, "the_cell's_moment_μB": 1, "moment_on_the_guest_μB": 0.94, "highest_filled_orbital": {"eV": 4.44, "percent_on_the_guest": 22}, "lowest_empty_orbital": {"eV": 5.51, "percent_on_the_guest": 2}}, "-1": {"nearest_atoms_Å": {"O": [2.07, 2.08, 2.14, 2.16, 2.18, 2.2]}, "guest_off_its_site_Å": 0.38, "largest_move_of_a_host_atom_Å": 0.17, "the_cell's_moment_μB": 0, "moment_on_the_guest_μB": 0.86, "highest_filled_orbital": {"eV": 4.75, "percent_on_the_guest": 10}, "lowest_empty_orbital": {"eV": 5.55, "percent_on_the_guest": 0}}}}, "DD-RSH-CAM": {"moments_and_shares": "Hirshfeld's and Voronoi's, in our DFT code", "nearest_atoms_of_the_replaced_atom_Å": {"O": [2.06, 2.06, 2.06, 2.28, 2.29, 2.3]}, "by_charge": {"+3": {"nearest_atoms_Å": {"O": [1.9, 1.9, 1.91, 2.03, 2.04, 2.05]}, "guest_off_its_site_Å": 0.16, "largest_move_of_a_host_atom_Å": 0.22, "the_cell's_moment_μB": 0, "highest_filled_orbital": {"eV": -0.07, "percent_on_the_guest": 0}, "lowest_empty_orbital": {"eV": 6.31, "percent_on_the_guest": 51}}, "+2": {"nearest_atoms_Å": {"O": [2.01, 2.03, 2.06, 2.07, 2.07, 2.09]}, "guest_off_its_site_Å": 0.18, "largest_move_of_a_host_atom_Å": 0.11, "the_cell's_moment_μB": 1, "moment_on_the_guest_μB": 0.85, "highest_filled_orbital": {"eV": 2.46, "percent_on_the_guest": 74}, "lowest_empty_orbital": {"eV": 6.65, "percent_on_the_guest": 1}}, "+1": {"nearest_atoms_Å": {"O": [2.11, 2.11, 2.11, 2.13, 2.15, 2.16]}, "guest_off_its_site_Å": 0.22, "largest_move_of_a_host_atom_Å": 0.08, "the_cell's_moment_μB": 2, "moment_on_the_guest_μB": 1.45, "highest_filled_orbital": {"eV": 4.28, "percent_on_the_guest": 60}, "lowest_empty_orbital": {"eV": 6.66, "percent_on_the_guest": 1}}, "0": {"nearest_atoms_Å": {"O": [2.1, 2.11, 2.12, 2.13, 2.17, 2.21]}, "guest_off_its_site_Å": 0.28, "largest_move_of_a_host_atom_Å": 0.12, "the_cell's_moment_μB": 1, "moment_on_the_guest_μB": 1.37, "highest_filled_orbital": {"eV": 4.96, "percent_on_the_guest": 6}, "lowest_empty_orbital": {"eV": 6.71, "percent_on_the_guest": 1}}, "-1": {"nearest_atoms_Å": {"O": [2.09, 2.09, 2.14, 2.16, 2.18, 2.2]}, "guest_off_its_site_Å": 0.33, "largest_move_of_a_host_atom_Å": 0.15, "the_cell's_moment_μB": 0, "moment_on_the_guest_μB": 1.27, "highest_filled_orbital": {"eV": 5.01, "percent_on_the_guest": 4}, "lowest_empty_orbital": {"eV": 6.68, "percent_on_the_guest": 0}}}}}, "structure": {"host": {"relaxed_in": "r²SCAN", "relaxed_by": "our DFT code", "cell": {"a": 5.137, "c": 13.801}, "sites": [["Li", "6a", 0, 0, 0], ["Ta", "6a", 0, 0, 0.2171], ["O", "18b", 0.0471, 0.3436, 0.286]], "starting_structure": "a measured one from the Crystallography Open Database"}, "defect_in_r²SCAN": {"supercell_vectors_Å": [[5.137, -8.898, 0.0], [-5.137, -8.898, 0.0], [-5.137, -2.966, -9.201]], "the_16_nearest_atoms_from_the_guest_by_charge_Å": {"+3": [["O", 1.76, 0.01, -0.74], ["O", -0.88, -1.53, -0.74], ["O", -0.89, 1.53, -0.74], ["O", 0.58, -1.37, 1.43], ["O", 0.89, 1.2, 1.43], ["O", -1.49, 0.18, 1.44], ["Ta", -0.01, 0.0, 2.98], ["Ta", 2.67, 1.52, 0.57], ["Ta", -0.03, -3.08, 0.56], ["Ta", -2.66, 1.56, 0.57], ["O", 1.54, -2.8, -0.77], ["O", -3.2, 0.08, -0.78], ["O", 1.66, 2.74, -0.77], ["O", 1.01, -1.32, -3.08], ["O", -1.66, -0.21, -3.08], ["O", 0.64, 1.55, -3.08]], "+2": [["O", -0.91, -1.6, -0.82], ["O", 1.84, 0.02, -0.82], ["O", -0.94, 1.59, -0.82], ["O", 0.63, -1.42, 1.39], ["O", 0.92, 1.26, 1.39], ["O", -1.55, 0.18, 1.39], ["Ta", 0.0, 0.0, 2.87], ["Ta", -0.02, -3.07, 0.47], ["Ta", 2.67, 1.53, 0.48], ["Ta", -2.66, 1.56, 0.48], ["O", -3.2, 0.07, -0.85], ["O", 1.55, -2.81, -0.85], ["O", 1.66, 2.75, -0.85], ["Ta", 2.58, -1.53, -1.83], ["Ta", -2.61, -1.47, -1.83], ["Ta", 0.03, 3.0, -1.83]], "+1, not settled": [["O", 1.84, 0.04, -0.9], ["O", -1.01, 1.58, -0.86], ["O", 0.59, -1.43, 1.41], ["O", -0.99, -1.65, -0.86], ["O", 0.84, 1.3, 1.45], ["O", -1.62, 0.15, 1.39], ["Ta", -0.07, 0.01, 2.84], ["Ta", 2.55, 1.48, 0.46], ["Ta", -0.08, -3.03, 0.45], ["Ta", -2.69, 1.52, 0.46], ["O", 1.59, 2.75, -0.87], ["O", 1.49, -2.83, -0.88], ["O", -3.28, 0.06, -0.87], ["Ta", 2.52, -1.54, -1.87], ["Ta", -0.05, 2.98, -1.84], ["Ta", -2.67, -1.48, -1.84]], "0": [["O", -1.01, 1.53, -0.97], ["O", 1.81, 0.0, -1.03], ["O", 0.62, -1.51, 1.32], ["O", 0.84, 1.34, 1.39], ["O", -1.69, 0.1, 1.3], ["O", -0.98, -1.65, -0.97], ["Ta", -0.08, -0.02, 2.66], ["Ta", 2.5, 1.43, 0.31], ["Ta", -0.08, -3.05, 0.31], ["Ta", -2.7, 1.48, 0.33], ["O", 1.57, 2.72, -1.0], ["O", 1.48, -2.86, -1.0], ["O", -3.29, 0.03, -1.0], ["Ta", -0.07, 2.94, -1.97], ["Li", 2.52, -1.54, 1.99], ["Ta", 2.51, -1.57, -2.0]], "-1": [["O", 1.76, 0.1, -1.09], ["O", 0.61, -1.39, 1.42], ["O", -1.73, 0.16, 1.24], ["O", -1.04, 1.62, -0.94], ["O", 0.74, 1.48, 1.39], ["O", -1.04, -1.59, -1.09], ["Ta", -0.1, 0.1, 2.65], ["Ta", 2.4, 1.48, 0.3], ["Ta", -0.12, -2.84, 0.25], ["Ta", -2.75, 1.57, 0.32], ["O", 1.45, -2.82, -1.04], ["O", 1.52, 2.81, -1.02], ["Ta", 2.45, -1.47, -2.04], ["Li", 2.49, -1.44, 2.02], ["O", -3.36, 0.13, -1.02], ["Ta", -0.13, 3.02, -1.97]]}}}, "notes": {"on all the methods": ["Charges from +3 to −1 were calculated, in a supercell of 80 atoms whose images lie 10.3 Å apart. There, at one mean-value k-point, away from Γ, VASP relaxed 61 defect structures with PBEsol, and then, with r²SCAN, the best at each charge that the defect held. A relaxation stops, often at its first step in the second functional, once it is predicted to gain under 4 meV more in the first or 8 meV in the second (16 after its first step), and that gain is counted. One that runs out of steps may have up to 50 meV left. The size correction (after Kumagai and Oba) uses a static permittivity of 34 to 39 by axis. Of the structures in PBEsol, 36 began from random distortions, at charges of +3, +2, +1, 0 and −1. Where PBEsol left other forms near the best there, the lowest few were relaxed in r²SCAN too. That stage found no clearly lower state that is counted.", "Only the nearest neighbours are listed, so longer bonds may be left out.", "Every value leaves out spin–orbit coupling, which in r²SCAN narrows the host's gap by 0.12 eV (3%).", "The host was relaxed with its symmetry kept. On a coarser k-mesh that both codes took, VASP's gap with the supercell's PAW files differs from our DFT code's in HSE06 by −0.098 eV (−1.8%), and in DD-RSH-CAM by −0.198 eV (−3.0%). The conduction-band bottom is set by our DFT code's gap, so depths below it from VASP's cells would change by as much against VASP's own.", "DD-RSH-CAM's share of exact exchange comes from the electronic permittivity in r²SCAN, and wasn't made self-consistent. Fitted to the screening in the random-phase approximation on r²SCAN's bands, its inverse range is 1.42 Å⁻¹.", "The search can still miss a lower structure. In 91 settled defects of a random sample, twelve further random starting structures at each charge that they held lowered the least energy at some Fermi level by over 0.1 eV in 11, in r²SCAN's first supercell. The median of those falls was 0.4 eV (17% of the gap), and the largest 1.9 eV. Counting unstable charges too, 27 of 424 states fell by over 0.1 eV. This record's values include no such further random structures.", "To scale any error here, 0.1 eV is 1.8% of this crystal's gap in HSE06. The tests and other runs of ours that the methods' notes cite mostly used earlier builds of the programs."], "on r²SCAN": ["Aligned by the mean electrostatic potential, HSE06's valence-band top lies 0.72 eV below r²SCAN's, and its conduction-band bottom 0.38 eV above r²SCAN's, whose gap is 4.33 eV with the supercell's settings. Unless it is said below, a deep level stays put while those edges move, so its depth changes by that edge's shift.", "With r²SCAN, VASP also relaxed the states that are stable or nearly so in a larger supercell, of 190 atoms whose images lie 13.7 Å apart, and corrected them likewise. That changed their energies by +0.01 eV at +3, −0.01 eV at +2, −0.02 eV at +1, 0.00 eV at 0 and −0.02 eV at −1. The results include those changes, while the structures and the relaxation that follows a capture are the first cell's. Any other charge takes the change of the nearest one that was repeated. Counting from the valence-band top, the first cell alone gave (+3/+2) at 3.91 eV; (+2/+1) at 4.57 eV; (+1/0) at 4.86 eV; (0/−1) at 5.09 eV.", "At a charge of +3, it has 6 O at 1.91 to 2.08 Å, where Li had 6 O at 2.04 to 2.28 Å. At a charge of +2, with one unpaired electron and 82% of the atoms' spin on one Ti, it has 6 O at 2.01 to 2.09 Å, where Li had 6 O at 2.04 to 2.28 Å. At a charge of +1, with two unpaired electrons and 68% of the atoms' spin on one Ti, it has 6 O at 2.05 to 2.14 Å, where Li had 6 O at 2.04 to 2.28 Å. At a charge of 0, with one unpaired electron and 69% of the atoms' spin on one Ti, it has 6 O at 2.07 to 2.15 Å, where Li had 6 O at 2.04 to 2.28 Å, and lies 0.3 Å off the site. At a charge of −1, it has 6 O at 2.07 to 2.20 Å, where Li had 6 O at 2.04 to 2.28 Å, and lies 0.4 Å off the site.", "At a charge of +2 the defect can capture a hole from the valence-band top, which frees 3.89 eV. The atoms then move, by 1.8 amu^½ Å in mass-weighted distance, and give 1.02 eV to phonons, so the emission peaks at 2.87 eV. Of that relaxation, 0.41 eV is the correction for the cell's size, mostly for the ions' polarisation beyond it. The motion and its forces are only those within the cell. By the forces that set off that motion, the phonons' mean energy is 75 meV, and so the Huang–Rhys factor is 14. That makes the band 0.65 eV wide at half its height in the cold, and 0.69 eV at 300 K. The two states' parabolas cross 2.0 eV up, which is the classical barrier to capture without light. Any error in HSE06's gap passes into these energies. Stiff modes rule the phonons' mean energy, so the Huang–Rhys factor is a lower bound. This isn't the light of a transition within Ti's own d or f shells, which wasn't calculated. The hole is taken from its band's edge, though by this method it first traps itself in this crystal, by 0.79 eV, which would lower the zero-phonon line by as much. In our tests of an earlier version of this method in GaN, emission peaks were 0.15 to 0.9 eV too low, or 4 to 26% of its gap.", "Where Ti has a partly filled d or f shell, its levels are less sure, since r²SCAN misplaces such a shell. The spin isn't settled, since in the first supercell, with no unpaired electrons the charge of +1 lies only about 0.09 eV higher than with two.", "O₂ is taken as no richer than at 1000 K and 1 bar, and all else is at 0 K. With the Fermi level less than 4.06 eV above the valence-band top its energy is below zero, so it would form until it had pushed the Fermi level back.", "The level (0/−1) lies inside r²SCAN's own conduction band, and would leave the gap if it moved with that edge to HSE06's. The charge 0 is stable by only 0.11 eV, which is within this method's error, so it may not be stable at all. In such a compound of Ta, HSE06's gap may be too wide as well as too narrow, and the levels' depths err with it. The edges' error also passes into the formation energies of charged states, and of those with a shallow or localised carrier.", "The chemical potentials rest on energies at 0 K in r²SCAN, by our DFT code, of the elements, the host and any competing phases, each relaxed within its symmetry and searched for lower magnetic states in small cells. Those phases were picked from lists of known and predicted crystals by earlier calculations and learned potentials' estimates, so one may have been missed. Unmeasured cells that seem to be only the host with a little of the guest weren't counted.", "The formation energy depends only on the difference between the two chemical potentials, and other pairs may give the same.", "The potentials depend on a compound of which our lists have no measured structure. If it isn't really so stable, the defect would usually cost less."], "on HSE06": ["Our DFT code then relaxed the perfect cell and seven of the defect's structures in HSE06, on the same lattice. The perfect cell's atoms moved by up to 0.02 Å, which gained 0.08 eV, and the defect's structures were given the same moves beforehand. The valence-band top and the gap of 5.43 eV are HSE06's by our DFT code for the crystal's own cell, whose atoms were relaxed likewise, but on a k-mesh and with its symmetry kept. That narrowed the gap by 0.01 eV.", "At each structure's end our DFT code searched for a lower electronic state, with the net spin free. The atoms were held in that search, so it can miss a state that is lower only once they have moved. At a charge of −1 the state that counts is that search's, with opposed moments and no net spin, and lies 0.06 eV below the state with no net spin from which the search began, which is part of its gain on relaxing.", "With r²SCAN, VASP also relaxed the states that are stable or nearly so in a larger supercell, of 190 atoms whose images lie 13.7 Å apart, and corrected them likewise. That changed their energies by +0.01 eV at +3, −0.01 eV at +2, −0.02 eV at +1, 0.00 eV at 0 and −0.02 eV at −1. HSE06 wasn't run in that cell, and its energies at those charges are given the same changes. Any other charge takes the change of the nearest one that was repeated.", "As the Fermi level rises through the gap, the defect's charge goes from +3 to +2, then +1, then 0, then −1. (+3/+2) lies 3.71 eV above the valence-band top and 1.72 eV below the conduction-band bottom. (+2/+1) lies 4.74 eV above the valence-band top and 0.69 eV below the conduction-band bottom. (+1/0) lies 5.12 eV above the valence-band top and 0.31 eV below the conduction-band bottom. (0/−1) lies 5.28 eV above the valence-band top and 0.15 eV below the conduction-band bottom.", "Counting from the valence-band top, the study from r²SCAN's energies, in HSE06's gap of 5.44 eV on r²SCAN's structure, has (+3/+2) at 3.89 eV; (+2/+1) at 4.57 eV; (+1/0) at 4.87 eV; (0/−1) at 5.08 eV.", "At a charge of +3, it has 6 O at 1.89 to 2.06 Å, where Li had 6 O at 2.05 to 2.29 Å. At a charge of +2, with one unpaired electron and 81% of the atoms' spin on one Ti, it has 6 O at 2.02 to 2.09 Å, where Li had 6 O at 2.05 to 2.29 Å. At a charge of +1, with two unpaired electrons and 67% of the atoms' spin on one Ti, it has 6 O at 2.08 to 2.15 Å, where Li had 6 O at 2.05 to 2.29 Å. At a charge of 0, with one unpaired electron and 72% of the atoms' spin on one Ti, it has 6 O at 2.10 to 2.19 Å, where Li had 6 O at 2.05 to 2.29 Å, and lies 0.4 Å off the site. At a charge of −1, it has 6 O at 2.07 to 2.20 Å, where Li had 6 O at 2.05 to 2.29 Å, and lies 0.4 Å off the site.", "The defect's own relaxation in HSE06 gained 0.04 eV at +3, 0.02 eV at +2, 0.04 eV at +1, 0.05 eV at 0 and 0.13 eV at −1.", "At a charge of +2 the defect can capture a hole from the valence-band top, which frees 3.71 eV. The atoms then move, by 1.8 amu^½ Å in mass-weighted distance, and give 1.17 eV to phonons, so the emission peaks at 2.53 eV. Of that relaxation, 0.44 eV is the correction for the cell's size, mostly for the ions' polarisation beyond it. The motion and its forces are only those within the cell. By the forces that set off that motion, the phonons' mean energy is 75 meV, and so the Huang–Rhys factor is 16. That makes the band 0.70 eV wide at half its height in the cold, and 0.74 eV at 300 K. The two states' parabolas cross 1.4 eV up, which is the classical barrier to capture without light. Any error in HSE06's gap passes into these energies. Stiff modes rule the phonons' mean energy, so the Huang–Rhys factor is a lower bound. This isn't the light of a transition within Ti's own d or f shells, which wasn't calculated. This hybrid's light, as it's calculated here, wasn't checked against measurement.", "Where Ti has a partly filled d or f shell, its levels are less sure, since its starting structures and spins come from semilocal functionals, and a hybrid too can misplace such a shell.", "The charge 0 is stable by only 0.08 eV, which is within this method's error, so it may not be stable at all. In such a compound of Ta, HSE06's gap may be too wide as well as too narrow, and the levels' depths err with it."], "on DD-RSH-CAM": ["Our DFT code then relaxed the perfect cell and seven of the defect's structures in DD-RSH-CAM, on the same lattice. The perfect cell's atoms moved by up to 0.04 Å, which gained 0.30 eV, and the defect's structures were given the same moves beforehand. The valence-band top and the gap of 6.54 eV are DD-RSH-CAM's by our DFT code for the crystal's own cell, whose atoms were relaxed likewise, but on a k-mesh and with its symmetry kept. That narrowed the gap by 0.01 eV. DD-RSH-CAM's share of exact exchange falls from 100% at short range to 22% at long range, which is the inverse of the crystal's electronic permittivity, and is half way between at 0.3 Å. Where a band edge is made of d levels whose shell isn't full, DD-RSH-CAM's gap can be far too wide: by 1 to 3 eV in the monoxides from MnO to NiO (Liu et al., 2020, J. Phys.: Condens. Matter 32, 015502). In our tests it is 0.7 eV too wide in TiO₂, whose shell is empty, and in LiCoO₂, whose cobalt has no moment, it is 6.5 eV where HSE06 gives 4.2.", "At each structure's end our DFT code searched for a lower electronic state, with the net spin free. The atoms were held in that search, so it can miss a state that is lower only once they have moved. At a charge of −1 the state that counts is that search's, with opposed moments and no net spin, and lies 0.46 eV below the state with no net spin from which the search began, which is part of its gain on relaxing.", "With r²SCAN, VASP also relaxed the states that are stable or nearly so in a larger supercell, of 190 atoms whose images lie 13.7 Å apart, and corrected them likewise. That changed their energies by +0.01 eV at +3, −0.01 eV at +2, −0.02 eV at +1, 0.00 eV at 0 and −0.02 eV at −1. DD-RSH-CAM wasn't run in that cell, and its energies at those charges are given the same changes. Any other charge takes the change of the nearest one that was repeated.", "As the Fermi level rises through the gap, the defect's charge goes from +3 to +2, then +1, then 0, then −1. (+3/+2) lies 4.23 eV above the valence-band top and 2.31 eV below the conduction-band bottom. (+2/+1) lies 5.65 eV above the valence-band top and 0.89 eV below the conduction-band bottom. (+1/0) lies 5.97 eV above the valence-band top and 0.57 eV below the conduction-band bottom. (0/−1) lies 6.09 eV above the valence-band top and 0.45 eV below the conduction-band bottom.", "Counting from the valence-band top, the study from r²SCAN's energies, in HSE06's gap of 5.4 eV, has (+3/+2) at 3.89 eV; (+2/+1) at 4.57 eV; (+1/0) at 4.87 eV; (0/−1) at 5.08 eV. That puts (+3/+2) 1.55 eV, (+2/+1) 0.87 eV, (+1/0) 0.57 eV and (0/−1) 0.36 eV below HSE06's conduction-band bottom.", "At a charge of +3, it has 6 O at 1.90 to 2.05 Å, where Li had 6 O at 2.06 to 2.29 Å. At a charge of +2, with one unpaired electron and 86% of the atoms' spin on one Ti, it has 6 O at 2.01 to 2.09 Å, where Li had 6 O at 2.06 to 2.29 Å. At a charge of +1, with two unpaired electrons and 73% of the atoms' spin on one Ti, it has 6 O at 2.11 to 2.16 Å, where Li had 6 O at 2.06 to 2.29 Å. At a charge of 0, with one unpaired electron and 61% of the atoms' spin on one Ti, it has 6 O at 2.10 to 2.21 Å, where Li had 6 O at 2.06 to 2.29 Å, and lies 0.3 Å off the site. At a charge of −1, it has 6 O at 2.09 to 2.20 Å, where Li had 6 O at 2.06 to 2.29 Å, and lies 0.3 Å off the site.", "The defect's own relaxation in DD-RSH-CAM gained 0.13 eV at +3, 0.05 eV at +2, 0.06 eV at +1, 0.13 eV at 0 and 0.58 eV at −1.", "At a charge of +2 the defect can capture a hole from the valence-band top, which frees 4.23 eV. The atoms then move, by 1.8 amu^½ Å in mass-weighted distance, and give 1.35 eV to phonons, so the emission peaks at 2.88 eV. Of that relaxation, 0.47 eV is the correction for the cell's size, mostly for the ions' polarisation beyond it. The motion and its forces are only those within the cell. By the forces that set off that motion, the phonons' mean energy is 77 meV, and so the Huang–Rhys factor is 18. That makes the band 0.76 eV wide at half its height in the cold, and 0.80 eV at 300 K. The two states' parabolas cross 1.5 eV up, which is the classical barrier to capture without light. Any error in DD-RSH-CAM's gap passes into these energies. Stiff modes rule the phonons' mean energy, so the Huang–Rhys factor is a lower bound. This isn't the light of a transition within Ti's own d or f shells, which wasn't calculated. This hybrid's light, as it's calculated here, wasn't checked against measurement.", "Where Ti has a partly filled d or f shell, its levels are less sure, since its starting structures and spins come from semilocal functionals, and a hybrid too can misplace such a shell.", "The charge 0 is stable by only 0.06 eV, which is within this method's error, so it may not be stable at all."]}, "run_times": ["HSE06 single point, with a search for lower states, in our DFT code, 2 runs (80 atoms): 425 to 482 s each on 8 vCPUs (AMD EPYC, Intel Xeon).", "HSE06 relaxation, with a search for lower states, in our DFT code, 8 runs (80 atoms): 239 to 2,527 s each on 8 vCPUs (AMD EPYC, Intel Xeon).", "HSE06 band edges of the host in our DFT code (10 atoms): 16 s on 16 vCPUs (AMD EPYC).", "HSE06 relaxation of the host's own cell in our DFT code (10 atoms): 72 s on 8 vCPUs (Intel Xeon).", "HSE06 band edges of the host in our DFT code (10 atoms): 183 s on 8 vCPUs (Intel Xeon).", "DD-RSH-CAM single point, with a search for lower states, in our DFT code, 2 runs (80 atoms): 273 to 613 s each on 8 vCPUs (AMD EPYC).", "DD-RSH-CAM relaxation, with a search for lower states, in our DFT code, 8 runs (80 atoms): 610 to 13,056 s each on 8 vCPUs (AMD EPYC, Intel Xeon).", "DD-RSH-CAM band edges of the host in our DFT code (10 atoms): 32 s on 16 vCPUs (AMD EPYC).", "DD-RSH-CAM relaxation of the host's own cell in our DFT code (10 atoms): 115 s on 8 vCPUs (AMD EPYC).", "DD-RSH-CAM band edges of the host in our DFT code (10 atoms): 120 s on 8 vCPUs (AMD EPYC).", "HSE06 single point of a reference in our DFT code, 2 runs (1 to 2 atoms): 10 to 37 s each on 8 vCPUs (AMD EPYC).", "r²SCAN single point, with a search for lower states, in our DFT code, 6 runs (80 atoms): 76 to 596 s each on 8 vCPUs (AMD EPYC, Intel Xeon).", "r²SCAN single point of a reference in our DFT code, 2 runs (1 to 2 atoms): 3 to 6 s each on 8 vCPUs (AMD EPYC).", "G₀W₀ of the host in our DFT code (10 atoms): 7 s on 16 vCPUs (AMD EPYC).", "G₀W₀ of a doped supercell in our DFT code, 2 runs (80 atoms): 94 to 180 s each on 16 vCPUs (Intel Xeon)."]}